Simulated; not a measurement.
{"formula": "Zn4SeS3", "space_group": "P-43m", "property": "a dopant's or impurity's charge states, levels and formation energy", "of": {"defect": "Bi on Zn's site"}, "series": ["Guests on Zn's site in Zn4SeS3 (P-43m)", "Bi on Zn's site in different crystals"], "results": {"r²SCAN": {"method": {"name": "r²SCAN supercell at one k-point, searched from several starting structures in PBEsol, corrected for its size, and set against HSE06's band edges, with the energies of the states that are stable or nearly so from a larger supercell of 96 atoms", "program": "VASP 6.6.1 for the supercells and the alignment of the band edges, and our DFT code for the host's permittivities, gap in HSE06 and competing phases, with our own scripts for the search, the relaxations and the size correction", "known_error": "As it's run here, against 16 measured levels of s and p elements on a site (12 in Si or Ge), this method was 0.09 eV off on average, or 7% of the gap (34% at worst), where guessing mid-gap is 31% off. That passed our mark. It gave no value for 2 more. The tests of the method as it's run here weren't blind: the calculation, and our rules for which values count, were refined after results on those cases had been seen, though nothing was fitted to them. Formation energies were checked only for 8 interstitial 3d metals in Si, and were 0.43 eV (16%) from measured ones on average, and mostly too low.", "formation_energies": "They are VASP's, all raised by 0.02 eV, which is our DFT code's difference from it on single points at a charge of +1, each with its own elements. That is because VASP's PAW files here are lighter."}, "values": {"host_band_gap_in_HSE06_eV": 3.03, "stable_charges": [1, 0, -1], "transition_levels": [{"charges": "+1/0", "rests_on": "the carrier's orbital in the distorted cell without it, which avoids self-interaction", "above_valence_band_eV": 2.08, "below_conduction_band_eV": 0.95, "kind": "electron localised at the defect"}, {"charges": "0/-1", "above_valence_band_eV": null, "below_conduction_band_eV": null}], "formation_energy_with_fermi_level_at_valence_band_top_eV": {"+3": 0.81, "+2": 0.16, "+1": 0.14, "0": 2.23, "-1": 5.19, "-2": 8.57, "-3": 11.87}, "formation_energy_with_fermi_level_in_mid_gap_eV": 1.66, "growth_for_these_energies": {"favours_the_defect": "most", "chemical_potentials_from_elements_at_0_K_eV": {"Bi": 0.0, "Zn": -0.99}, "in_equilibrium_with": ["the phases into which the crystal would decompose, in its place", "elemental Bi", "solid Bi₂Se₃ from the Materials Project", "solid ZnSe from the Materials Project"]}, "unpaired_electrons": {"+1": 0, "0": 1, "-1": 0}, "capture_of_a_carrier": {"charge_before": 0, "captures": "hole", "zero_phonon_line_eV": 2.08, "relaxation_energy_eV": 0.57, "mean_phonon_energy_meV": 19, "huang_rhys_factor": 30.8, "classical_barrier_to_nonradiative_capture_eV": 0.99, "emission_peak_if_radiative_eV": 1.51, "emission_width_at_300_K_eV": 0.41}}, "bader_charges": {"method": "Bader's partition of r²SCAN's density in our DFT code, on VASP's structures and spins, in units of e. They are usually much smaller than formal charges.", "by_the_cell's_charge": {"+1": {"guest": 1.27, "atom_that_it_replaces": 0.93, "nearest_neighbours": [{"element": "Se", "count": 1, "mean_charge": -0.76, "in_the_perfect_crystal": -0.84}, {"element": "S", "count": 3, "mean_charge": -0.93, "in_the_perfect_crystal": -0.97}]}, "−1": {"guest": 0.64, "atom_that_it_replaces": 0.93, "nearest_neighbours": [{"element": "Zn", "count": 1, "mean_charge": 0.82, "in_the_perfect_crystal": 0.94}, {"element": "Se", "count": 1, "mean_charge": -0.87, "in_the_perfect_crystal": -0.84}, {"element": "S", "count": 3, "mean_charge": -0.98, "in_the_perfect_crystal": -0.97}]}}}, "second_code": {"method": "Our DFT code repeated the stable states in r²SCAN as single points on VASP's structures and spins, with its own PAW files and its own energies of the elements. It then searched each for a lower electronic state, with the spin free and the atoms held. The structures, the band edges, any change in a larger supercell and any hydrogen-like estimate are taken from the first calculation, so those aren't checked. For a localised carrier only the closed shell at its structure was repeated, since its energy is taken from that.", "levels_above_valence_band": {"(+1/0)": {"VASP_eV": 2.08, "dft_eV": 2.1, "difference_as_percent_of_the_gap": 0.5}}, "formation_energy_from_the_elements_in_mid_gap": {"VASP_eV": 2.63, "dft_eV": 2.65, "difference_as_percent": 0.6}, "search_by_charge": {"+1": "It found no state more than 0.05 eV lower.", "−1": "It found no state more than 0.05 eV lower."}}}, "HSE06": {"method": {"name": "HSE06 supercell at one k-point, with the atoms relaxed from where r²SCAN left them after a search in PBEsol, and corrected for its size, with r²SCAN's changes of energy in a larger supercell of 96 atoms", "program": "Our DFT code, after the semilocal runs in VASP 6.6.1, with our own scripts for the search, the relaxations and the size correction", "known_error": "As it's run here, against 18 measured levels of s and p elements on a site (13 in Si or Ge), this method was 0.08 eV off on average, or 9% of the gap (36% at worst), and mostly too high, where guessing mid-gap is 32% off. That passed our mark. The tests of the method as it's run here weren't blind: the calculation, and our rules for which values count, were refined after results on those cases had been seen, though nothing was fitted to them."}, "values": {"host_band_gap_eV": 3.03, "stable_charges": [1, 0, -1], "transition_levels": [{"charges": "+1/0", "above_valence_band_eV": 2.24, "below_conduction_band_eV": 0.79}, {"charges": "0/-1", "above_valence_band_eV": 2.79, "below_conduction_band_eV": 0.24}], "capture_of_a_carrier": {"charge_before": 0, "captures": "hole", "zero_phonon_line_eV": 2.24, "relaxation_energy_eV": 0.61, "mean_phonon_energy_meV": 19, "huang_rhys_factor": 31.8, "classical_barrier_to_nonradiative_capture_eV": 1.09, "emission_peak_if_radiative_eV": 1.63, "emission_width_at_300_K_eV": 0.43}}}, "DD-RSH-CAM": {"method": {"name": "DD-RSH-CAM supercell at one k-point, with the atoms relaxed from where r²SCAN left them after a search in PBEsol, and corrected for its size, with r²SCAN's changes of energy in a larger supercell of 96 atoms", "program": "Our DFT code, after the semilocal runs in VASP 6.6.1, with our own scripts for the search, the relaxations and the size correction", "known_error": "As it's run here, against 16 measured levels of s and p elements on a site (13 in Si or Ge), this method was 0.10 eV off on average, or 10% of the gap (42% at worst), and mostly too high, where guessing mid-gap is 31% off. That passed our mark. It gave no value for 2 more. The tests of the method as it's run here weren't blind: the calculation, and our rules for which values count, were refined after results on those cases had been seen, though nothing was fitted to them."}, "values": {"host_band_gap_eV": 3.71, "stable_charges": [2, 1, 0, -1], "transition_levels": [{"charges": "+2/+1", "above_valence_band_eV": 0.38, "below_conduction_band_eV": 3.33}, {"charges": "+1/0", "above_valence_band_eV": 2.62, "below_conduction_band_eV": 1.08}, {"charges": "0/-1", "above_valence_band_eV": 3.22, "below_conduction_band_eV": 0.49}]}}}, "formation_energy_from_the_elements_in_mid_gap": {"about": "The guest comes from its element at 0 K, and any atom that it replaces returns to its own, so no compound limits their chemical potentials. The Fermi level is in the middle of HSE06's gap, and each method has its own lowest charge there. The elements have r²SCAN's structures and magnetic orders in each method, but for weak moments and moves worth under 0.05 eV, and any change that r²SCAN found in a larger supercell is added in each. Unless it's noted otherwise, the r²SCAN and rev-vdW-DF2 values are VASP's, shifted by our DFT code's difference from it on single points in r²SCAN. The HSE06 value comes from the same code and supercells as its levels, with no dispersion forces. The rev-vdW-DF2 value comes from single points in VASP on r²SCAN's structures and spins, at each charge within 0.5 eV of the lowest in r²SCAN. HSE06's and rev-vdW-DF2's formation energies haven't been checked against measurements.", "r²SCAN": {"program": "VASP, shifted towards our DFT code", "charge": 1, "energy_eV": 2.65}, "HSE06": {"program": "our DFT code", "charge": 1, "energy_eV": 2.88, "by_charge_with_fermi_level_at_valence_band_top_eV": {"+1": 1.37, "0": 3.61, "−1": 6.4}}, "rev-vdW-DF2": {"program": "VASP, shifted towards our DFT code", "charge": 1, "energy_eV": 2.43}, "agreement": {"on_the_sign": "they agree", "spread_eV": 0.45, "spread_as_percent_of_the_mean_size": 17}}, "explaining_quantities": {"about": "These are for the first supercell, and the charges that came out stable, except those whose energy is only an estimate. Each functional relaxes from the last one's structure, and stops once it's predicted to gain under 8 meV more (16 in r²SCAN, after its first step), so distances may be a few hundredths of an Å off its own minimum, or still the last one's. One k-point can split bonds that should be equal, by as much as 6% for a soft centre in a narrow gap, and so a splitting of that size doesn't show a real distortion. A guest's move off its site may be false too. Orbitals are Kohn–Sham ones at the supercell's one k-point, which misses the band edges, and count from that functional's own valence-band top with no correction for the cell's charge, so they aren't transition levels. The nearest atoms needn't all be bonded.", "host_band_edges_on_r²SCAN's_structure_with_the_mean_potentials_aligned": {"r²SCAN": {"valence_band_top_eV": 0.0, "conduction_band_bottom_eV": 2.4}, "HSE06": {"valence_band_top_eV": -0.42, "conduction_band_bottom_eV": 2.62}}, "host_static_permittivity_in_r²SCAN_principal_values": [8.8, 8.8, 8.8], "r²SCAN": {"moments_and_shares": "within VASP's atomic spheres", "nearest_atoms_of_the_replaced_atom_Å": {"S": [2.34, 2.34, 2.34], "Se": [2.42]}, "by_charge": {"+1": {"no_atom_moved_in_this_functional": true, "nearest_atoms_Å": {"S": [2.68, 2.68, 2.69], "Se": [2.73]}, "guest_off_its_site_Å": 0.12, "largest_move_of_a_host_atom_Å": 0.38, "the_cell's_moment_μB": 0, "highest_filled_orbital": {"eV": 0.01, "percent_on_the_guest": 13}, "lowest_empty_orbital": {"eV": 2.55, "percent_on_the_guest": 51}}, "0": {"nearest_atoms_Å": {"S": [2.67, 2.68, 2.69], "Se": [3.08]}, "guest_off_its_site_Å": 0.61, "largest_move_of_a_host_atom_Å": 0.47, "percent_of_the_trapped_carrier_on_the_guest": 54}, "-1": {"nearest_atoms_Å": {"S": [2.71, 2.71, 2.71], "Zn": [2.84, 3.32, 3.37], "Se": [3.29]}, "guest_off_its_site_Å": 0.73, "largest_move_of_a_host_atom_Å": 0.6, "the_cell's_moment_μB": 0, "highest_filled_orbital": {"eV": 1.83, "percent_on_the_guest": 46}, "lowest_empty_orbital": {"eV": 3.25, "percent_on_the_guest": 47}}}}, "HSE06": {"moments_and_shares": "Hirshfeld's and Voronoi's, in our DFT code", "nearest_atoms_of_the_replaced_atom_Å": {"S": [2.34, 2.34, 2.34], "Se": [2.42]}, "by_charge": {"+1": {"nearest_atoms_Å": {"S": [2.67, 2.67, 2.68], "Se": [2.72]}, "guest_off_its_site_Å": 0.13, "largest_move_of_a_host_atom_Å": 0.37, "the_cell's_moment_μB": 0, "highest_filled_orbital": {"eV": 0.17, "percent_on_the_guest": 11}, "lowest_empty_orbital": {"eV": 3.16, "percent_on_the_guest": 37}}, "0": {"nearest_atoms_Å": {"S": [2.66, 2.66, 2.68], "Se": [3.07]}, "guest_off_its_site_Å": 0.63, "largest_move_of_a_host_atom_Å": 0.45, "the_cell's_moment_μB": 1, "moment_on_the_guest_μB": 0.48, "highest_filled_orbital": {"eV": 1.84, "percent_on_the_guest": 40}, "lowest_empty_orbital": {"eV": 3.07, "percent_on_the_guest": 40}}, "-1": {"nearest_atoms_Å": {"S": [2.69, 2.69, 2.71], "Zn": [2.84, 3.31, 3.35], "Se": [3.27]}, "guest_off_its_site_Å": 0.74, "largest_move_of_a_host_atom_Å": 0.59, "the_cell's_moment_μB": 0, "highest_filled_orbital": {"eV": 2.02, "percent_on_the_guest": 35}, "lowest_empty_orbital": {"eV": 3.94, "percent_on_the_guest": 33}}}}, "DD-RSH-CAM": {"moments_and_shares": "Hirshfeld's and Voronoi's, in our DFT code", "nearest_atoms_of_the_replaced_atom_Å": {"S": [2.34, 2.34, 2.34], "Se": [2.42]}, "by_charge": {"+2": {"nearest_atoms_Å": {"S": [2.58, 2.58, 2.59], "Se": [2.66]}, "guest_off_its_site_Å": 0.01, "largest_move_of_a_host_atom_Å": 0.25, "the_cell's_moment_μB": 1, "moment_on_the_guest_μB": 0.06, "highest_filled_orbital": {"eV": -0.01, "percent_on_the_guest": 13}, "lowest_empty_orbital": {"eV": 1.43, "percent_on_the_guest": 14}}, "+1": {"nearest_atoms_Å": {"Se": [2.66], "S": [2.66, 2.66, 2.67]}, "guest_off_its_site_Å": 0.15, "largest_move_of_a_host_atom_Å": 0.37, "the_cell's_moment_μB": 0, "highest_filled_orbital": {"eV": 0.36, "percent_on_the_guest": 12}, "lowest_empty_orbital": {"eV": 3.86, "percent_on_the_guest": 35}}, "0": {"nearest_atoms_Å": {"S": [2.66, 2.66, 2.68], "Se": [3.08]}, "guest_off_its_site_Å": 0.64, "largest_move_of_a_host_atom_Å": 0.45, "the_cell's_moment_μB": 1, "moment_on_the_guest_μB": 0.48, "highest_filled_orbital": {"eV": 1.98, "percent_on_the_guest": 41}, "lowest_empty_orbital": {"eV": 3.64, "percent_on_the_guest": 40}}, "-1": {"nearest_atoms_Å": {"S": [2.71, 2.71, 2.71], "Zn": [2.9, 3.32, 3.36], "Se": [3.23]}, "guest_off_its_site_Å": 0.71, "largest_move_of_a_host_atom_Å": 0.59, "the_cell's_moment_μB": 0, "highest_filled_orbital": {"eV": 2.26, "percent_on_the_guest": 36}, "lowest_empty_orbital": {"eV": 4.54, "percent_on_the_guest": 34}}}}}, "structure": {"host": {"relaxed_in": "r²SCAN", "relaxed_by": "our DFT code", "cell": {"a": 5.459}, "sites": [["Zn", "4e", 0.2564, 0.2564, 0.2564], ["Se", "1a", 0, 0, 0], ["S", "3c", 0, 0.5, 0.5]], "starting_structure": "an ordered model of a disordered alloy, made by putting other elements into a structure from the Materials Project or the Crystallography Open Database and relaxing it with the learned potential PET-OMat"}, "defect_in_r²SCAN": {"supercell_vectors_Å": [[-5.459, -5.459, 5.459], [-5.459, 5.459, 5.459], [-5.459, 0.0, -10.918]], "the_16_nearest_atoms_from_the_guest_by_charge_Å": {"+1": [["S", -1.7, 1.48, 1.44], ["S", 1.45, 1.48, -1.7], ["S", 1.47, -1.71, 1.46], ["Se", -1.58, -1.56, -1.59], ["Zn", -0.05, 2.67, 2.66], ["Zn", 2.67, -0.06, 2.66], ["Zn", 2.67, 2.67, -0.06], ["Zn", -2.95, -0.09, 2.64], ["Zn", 2.66, -0.09, -2.94], ["Zn", -0.07, -2.97, 2.67], ["Zn", -2.97, 2.68, -0.12], ["Zn", 2.68, -2.97, -0.09], ["Zn", -0.11, 2.68, -2.98], ["Zn", -2.91, -2.92, -0.03], ["Zn", -0.02, -2.91, -2.92], ["Zn", -2.92, -0.02, -2.94]], "0": [["S", -2.05, 1.23, 1.19], ["S", 1.19, 1.25, -2.05], ["S", 1.21, -2.07, 1.22], ["Se", -1.79, -1.77, -1.78], ["Zn", 2.35, -0.35, 2.37], ["Zn", 2.37, 2.4, -0.35], ["Zn", -0.37, 2.39, 2.38], ["S", 3.7, 1.0, 1.0], ["S", 0.98, 1.0, 3.71], ["S", 0.97, 3.72, 0.98], ["Zn", 2.35, -0.37, -3.23], ["Zn", -3.26, -0.38, 2.34], ["Zn", 2.37, -3.27, -0.38], ["Zn", -0.38, -3.27, 2.38], ["Zn", -0.42, 2.39, -3.26], ["Zn", -3.28, 2.39, -0.4]], "-1": [["S", -2.13, 1.28, 1.08], ["S", 1.12, -2.21, 1.1], ["S", 1.12, 1.26, -2.12], ["Zn", 2.01, -0.09, 2.0], ["Se", -1.94, -1.81, -1.95], ["Zn", -0.43, 2.4, 2.25], ["Zn", 2.3, 2.42, -0.45], ["S", 0.88, 1.1, 3.69], ["S", 3.7, 1.09, 0.86], ["S", 0.89, 3.77, 0.86], ["Zn", -3.32, -0.37, 2.19], ["Zn", 2.21, -0.39, -3.34], ["Zn", -0.51, -3.31, 2.24], ["Zn", 2.26, -3.29, -0.54], ["Zn", -0.47, 2.39, -3.35], ["Zn", -3.36, 2.4, -0.52]]}}}, "notes": {"on all the methods": ["Charges from +3 to −3 were calculated, in a supercell of 48 atoms whose images lie 9.5 Å apart. There, at one mean-value k-point, away from Γ, VASP relaxed 85 defect structures with PBEsol, and then, with r²SCAN, the best at each charge that the defect held. A relaxation stops, often at its first step in the second functional, once it is predicted to gain under 4 meV more in the first or 8 meV in the second (16 after its first step), and that gain is counted. One that runs out of steps may have up to 50 meV left. The size correction (after Kumagai and Oba) uses a static permittivity of 8.8. Of the structures in PBEsol, 44 began from random distortions, at charges of +2, +1, 0, −1 and −2. Where PBEsol left other forms near the best there, the lowest few were relaxed in r²SCAN too. Last, twelve in PBEsol began from the best structure of a nearby charge. That stage found no clearly lower state that is counted.", "Spin–orbit coupling is left out, and could move a level in the 6p shell of Bi by half an eV or more, though hardly one in its 6s shell.", "Only the nearest neighbours are listed, so longer bonds may be left out.", "Every value leaves out spin–orbit coupling, which in r²SCAN narrows the host's gap by 0.05 eV (2%).", "The host was relaxed with its symmetry kept. On a coarser k-mesh that both codes took, VASP's gap with the supercell's PAW files differs from our DFT code's in HSE06 by −0.020 eV (−0.7%), and in DD-RSH-CAM by −0.018 eV (−0.5%).", "DD-RSH-CAM's share of exact exchange comes from the electronic permittivity in r²SCAN, and wasn't made self-consistent. Fitted to the screening in the random-phase approximation on r²SCAN's bands, its inverse range is 1.28 Å⁻¹.", "The search can still miss a lower structure. In 91 settled defects of a random sample, twelve further random starting structures at each charge that they held lowered the least energy at some Fermi level by over 0.1 eV in 11, in r²SCAN's first supercell. The median of those falls was 0.4 eV (17% of the gap), and the largest 1.9 eV. Counting unstable charges too, 27 of 424 states fell by over 0.1 eV. This record's values include no such further random structures.", "To scale any error here, 0.1 eV is 3.3% of this crystal's gap in HSE06. The tests and other runs of ours that the methods' notes cite mostly used earlier builds of the programs."], "on r²SCAN": ["Aligned by the mean electrostatic potential, HSE06's valence-band top lies 0.42 eV below r²SCAN's, and its conduction-band bottom 0.22 eV above r²SCAN's, whose gap is 2.40 eV with the supercell's settings. Unless it is said below, a deep level stays put while those edges move, so its depth changes by that edge's shift.", "With r²SCAN, VASP also relaxed the states that are stable or nearly so in a larger supercell, of 96 atoms whose images lie 13.4 Å apart, and corrected them likewise. That changed their energies by −0.08 eV at +2, −0.06 eV at +1, −0.06 eV at 0, −0.07 eV at 0 with the electron trapped and −0.02 eV at −1. The results include those changes, while the structures and the relaxation that follows a capture are the first cell's. Any other charge takes the change of the nearest one that was repeated without a trapped carrier. Counting from the valence-band top, the first cell alone gave (+1/0) at 2.09 eV; (0/−1) unsettled at 2.91 eV.", "At the level (+1/0) the electron is localised on a single Bi (one with 3 S and 1 Se neighbours). Its energy is taken from the orbital that it fills, in the distorted cell with that orbital empty, since r²SCAN would spread it out, and moves with the conduction-band bottom from r²SCAN to HSE06. The level (0/−1) isn't settled, since if the localised electron comes out too deep, it comes out too near the conduction band. The crossing (+1/−1) doesn't depend on that, and lies 2.52 eV above the valence-band top.", "At a charge of +1, it has 3 S at 2.68 Å and 1 Se at 2.73 Å, where Zn had 3 S at 2.34 Å and 1 Se at 2.42 Å. At a charge of −1, it has 3 S at 2.71 Å, 1 Zn at 2.84 Å and 1 Se at 3.29 Å, where Zn had 3 S at 2.34 Å and 1 Se at 2.42 Å, and lies 0.7 Å off the site. At a charge of 0 the defect has the localised electron. 54% of its orbital is on one Bi, with 18% on one Se nearby. The Bi's 3 bonds to S, of 2.68 Å, hardly change, and its bond to Se, of 2.73 Å, lengthens by 0.34 Å. The Bi moves 0.46 Å relative to those neighbours.", "At a charge of −3 it or the atoms near it can rearrange, but the best such structure that was found misses being stable by 0.61 eV where it comes nearest: it has 3 Zn at 2.65 to 2.85 Å and 2 S at 2.72 to 3.10 Å, where Zn had 3 S at 2.34 Å and 1 Se at 2.42 Å (of which 1 Se is now 3.28 Å away and 1 S is now 3.31 Å away), and lies 1.4 Å off the site, and one S atom has moved 1.8 Å away from the defect's site.", "These energies put the crystal 8 meV per atom above its competing phases of other formulas, which is within the functional's error, so it is taken as level with them, which narrows the chemical potentials' range or fixes them.", "At a charge of 0 the defect can capture a hole from the valence-band top, which frees 2.08 eV. The atoms then move, by 7.2 amu^½ Å in mass-weighted distance, and give 0.57 eV to phonons, so the emission peaks at 1.51 eV. Of that relaxation, 0.09 eV is the correction for the cell's size, mostly for the ions' polarisation beyond it. The motion and its forces are only those within the cell. By the forces that set off that motion, the phonons' mean energy is 19 meV, and so the Huang–Rhys factor is 31. That makes the band 0.24 eV wide at half its height in the cold, and 0.41 eV at 300 K. The two states' parabolas cross 0.99 eV up, which is the classical barrier to capture without light. Any error in HSE06's gap passes into these energies. Stiff modes rule the phonons' mean energy, so the Huang–Rhys factor is a lower bound. In our tests of an earlier version of this method in GaN, emission peaks were 0.15 to 0.9 eV too low, or 4 to 26% of its gap.", "These numbers aren't settled, and are only for information. Counted from the valence-band top, the runs put the level (0/−1) at 2.96 eV.", "The supercell's shape and volume were held, and the strain around this Bi reaches its images, so the formation energies may be too high or too low.", "The size correction reaches 2.5 eV in the first supercell, so the energy at a charge of +3 is less sure. HSE06 often makes so wide a gap too narrow, by a few tenths of an eV or, in the widest, by over 2 eV, so levels may lie further from one edge or both than is given, and one just inside the true gap may be missed. The edges' error also passes into the formation energies of charged states, and of those with a shallow or localised carrier.", "The chemical potentials rest on energies at 0 K in r²SCAN, by our DFT code, of the elements, the host and any competing phases, each relaxed within its symmetry and searched for lower magnetic states in small cells. Those phases were picked from lists of known and predicted crystals by earlier calculations and learned potentials' estimates, so one may have been missed. Unmeasured cells that seem to be only the host with a little of the guest weren't counted."], "on HSE06": ["Our DFT code then relaxed the perfect cell and eight of the defect's structures in HSE06, on the same lattice. The perfect cell's atoms hardly moved. The valence-band top and the gap of 3.03 eV are HSE06's by our DFT code for the crystal's own cell, whose atoms were relaxed likewise, but on a k-mesh and with its symmetry kept. That hardly changed the gap.", "At each structure's end our DFT code searched for a lower electronic state, with the net spin free. The atoms were held in that search, so it can miss a state that is lower only once they have moved. For the states that count it found none more than 0.03 eV lower.", "With r²SCAN, VASP also relaxed the states that are stable or nearly so in a larger supercell, of 96 atoms whose images lie 13.4 Å apart, and corrected them likewise. That changed their energies by −0.08 eV at +2, −0.06 eV at +1, −0.07 eV at 0 and −0.02 eV at −1. HSE06 wasn't run in that cell, and its energies at those charges are given the same changes. Any other charge takes the change of the nearest one that was repeated without a trapped carrier. Where its own electron is spread and not trapped, that state takes the change of the one without it.", "As the Fermi level rises through the gap, the defect's charge goes from +1 to 0, then −1. (+1/0) lies 2.24 eV above the valence-band top and 0.79 eV below the conduction-band bottom. (0/−1) lies 2.79 eV above the valence-band top and 0.24 eV below the conduction-band bottom.", "Counting from the valence-band top, the study from r²SCAN's energies, in the same gap, has (+1/0) at 2.08 eV; (0/−1) unsettled at 2.96 eV. That study's energy at a charge of 0 isn't plain r²SCAN's, whose self-interaction tends to spread a carrier. The trapped electron's energy is taken from its orbital, as calculated in the same structure without that carrier.", "At a charge of +1, it has 3 S at 2.67 Å and 1 Se at 2.72 Å, where Zn had 3 S at 2.34 Å and 1 Se at 2.42 Å. At a charge of 0, with one unpaired electron and 48% of the atoms' spin on one Bi, it has 3 S at 2.67 Å and 1 Se at 3.07 Å, where Zn had 3 S at 2.34 Å and 1 Se at 2.42 Å, and lies 0.6 Å off the site. At a charge of −1, it has 3 S at 2.70 Å, 1 Zn at 2.84 Å and 1 Se at 3.27 Å, where Zn had 3 S at 2.34 Å and 1 Se at 2.42 Å, and lies 0.7 Å off the site.", "At a charge of −3 it can rearrange, but the best such structure that was found misses being stable by 0.68 eV where it comes nearest: it has 3 Zn at 2.64 to 2.87 Å and 2 S at 2.73 to 3.07 Å, where Zn had 3 S at 2.34 Å and 1 Se at 2.42 Å (of which 1 Se is now 3.24 Å away and 1 S is now 3.28 Å away), and lies 1.4 Å off the site, and one S atom has moved 1.8 Å away from the defect's site.", "The defect's own relaxation in HSE06 gained 0.03 eV at +3, 0.01 eV at +2, 0.01 eV at +1, 0.01 eV at 0, 0.01 eV at −1, 0.02 eV at −2 and 0.02 eV at −3. With self-interaction taken out, the study in r²SCAN traps an electron 0.95 eV from the conduction-band bottom, at a charge of 0. Methods can differ by half an eV or more on such a carrier, even on one structure.", "At a charge of 0 the defect can capture a hole from the valence-band top, which frees 2.24 eV. The atoms then move, by 7.3 amu^½ Å in mass-weighted distance, and give 0.61 eV to phonons, so the emission peaks at 1.63 eV. Of that relaxation, 0.09 eV is the correction for the cell's size, mostly for the ions' polarisation beyond it. The motion and its forces are only those within the cell. By the forces that set off that motion, the phonons' mean energy is 19 meV, and so the Huang–Rhys factor is 32. That makes the band 0.26 eV wide at half its height in the cold, and 0.43 eV at 300 K. The two states' parabolas cross 1.1 eV up, which is the classical barrier to capture without light. Any error in HSE06's gap passes into these energies. Stiff modes rule the phonons' mean energy, so the Huang–Rhys factor is a lower bound. This hybrid's light, as it's calculated here, wasn't checked against measurement.", "HSE06 often makes so wide a gap too narrow, by a few tenths of an eV or, in the widest, by over 2 eV, so levels may lie further from one edge or both than is given, and one just inside the true gap may be missed."], "on DD-RSH-CAM": ["Our DFT code then relaxed the perfect cell and eight of the defect's structures in DD-RSH-CAM, on the same lattice. The perfect cell's atoms hardly moved. The valence-band top and the gap of 3.71 eV are DD-RSH-CAM's by our DFT code for the crystal's own cell, whose atoms were relaxed likewise, but on a k-mesh and with its symmetry kept. That widened the gap by 0.01 eV. DD-RSH-CAM's share of exact exchange falls from 100% at short range to 18% at long range, which is the inverse of the crystal's electronic permittivity, and is half way between at 0.4 Å.", "At each structure's end our DFT code searched for a lower electronic state, with the net spin free. The atoms were held in that search, so it can miss a state that is lower only once they have moved. For the states that count it found none more than 0.03 eV lower.", "With r²SCAN, VASP also relaxed the states that are stable or nearly so in a larger supercell, of 96 atoms whose images lie 13.4 Å apart, and corrected them likewise. That changed their energies by −0.08 eV at +2, −0.06 eV at +1, −0.07 eV at 0 and −0.02 eV at −1. DD-RSH-CAM wasn't run in that cell, and its energies at those charges are given the same changes. Any other charge takes the change of the nearest one that was repeated without a trapped carrier. Where its own electron is spread and not trapped, that state takes the change of the one without it.", "Counting from the valence-band top, the study from r²SCAN's energies, in HSE06's gap of 3.0 eV, has (+1/0) at 2.08 eV; (0/−1) unsettled at 2.96 eV. That puts (+1/0) 0.95 eV below HSE06's conduction-band bottom. That study's energy at a charge of 0 isn't plain r²SCAN's, whose self-interaction tends to spread a carrier. The trapped electron's energy is taken from its orbital, as calculated in the same structure without that carrier.", "At a charge of +2, with one unpaired electron and 76% of the atoms' spin on three S and one Se, it has 3 S at 2.58 Å and 1 Se at 2.66 Å, where Zn had 3 S at 2.34 Å and 1 Se at 2.42 Å. At a charge of +1, it has 1 Se at 2.66 Å and 3 S at 2.66 Å, where Zn had 3 S at 2.34 Å and 1 Se at 2.42 Å. At a charge of 0, with one unpaired electron and 48% of the atoms' spin on one Bi, it has 3 S at 2.67 Å and 1 Se at 3.08 Å, where Zn had 3 S at 2.34 Å and 1 Se at 2.42 Å, and lies 0.6 Å off the site. At a charge of −1, it has 3 S at 2.71 Å, 1 Zn at 2.90 Å and 1 Se at 3.23 Å, where Zn had 3 S at 2.34 Å and 1 Se at 2.42 Å, and lies 0.7 Å off the site.", "At a charge of −3 it can rearrange, but the best such structure that was found misses being stable by 0.22 eV where it comes nearest: it has 3 Zn at 2.65 to 2.88 Å, 2 S at 2.72 to 3.04 Å and 1 Se at 3.23 Å, where Zn had 3 S at 2.34 Å and 1 Se at 2.42 Å (of which 1 S is now 3.26 Å away), and lies 1.4 Å off the site, and one S atom has moved 1.8 Å away from the defect's site.", "The defect's own relaxation in DD-RSH-CAM gained 0.06 eV at +3, 0.02 eV at +2, 0.03 eV at +1, 0.02 eV at 0, 0.03 eV at −1, 0.05 eV at −2 and 0.05 eV at −3. With self-interaction taken out, the study in r²SCAN traps an electron 0.95 eV from the conduction-band bottom, at a charge of 0. Methods can differ by half an eV or more on such a carrier, even on one structure.", "Of that relaxation, 0.10 eV is the correction for the cell's size, mostly for the ions' polarisation beyond it. The motion and its forces are only those within the cell. By the forces that set off that motion, the phonons' mean energy is 21 meV, and so the Huang–Rhys factor is 32. That makes the band 0.28 eV wide at half its height in the cold, and 0.45 eV at 300 K. The two states' parabolas cross 1.4 eV up, which is the classical barrier to capture without light. Any error in DD-RSH-CAM's gap passes into these energies. Stiff modes rule the phonons' mean energy, so the Huang–Rhys factor is a lower bound. This hybrid's light, as it's calculated here, wasn't checked against measurement."]}, "run_times": ["HSE06 single point, with a search for lower states, in our DFT code, 2 runs (48 atoms): 111 to 170 s each on 8 vCPUs (AMD EPYC, Intel Xeon).", "HSE06 relaxation, with a search for lower states, in our DFT code, 9 runs (48 atoms): 55 to 786 s each on 8 vCPUs (AMD EPYC, Intel Xeon).", "HSE06 band edges of the host in our DFT code (8 atoms): 5 s on 16 vCPUs (AMD EPYC).", "HSE06 relaxation of the host's own cell in our DFT code (8 atoms): 12 s on 8 vCPUs (AMD EPYC).", "HSE06 band edges of the host in our DFT code (8 atoms): 9 s on 8 vCPUs (AMD EPYC).", "DD-RSH-CAM single point, with a search for lower states, in our DFT code, 2 runs (48 atoms): 61 to 128 s each on 8 vCPUs (AMD EPYC).", "DD-RSH-CAM relaxation, with a search for lower states, in our DFT code, 9 runs (48 atoms): 63 to 675 s each on 8 vCPUs (AMD EPYC, Intel Xeon).", "DD-RSH-CAM band edges of the host in our DFT code (8 atoms): 8 s on 16 vCPUs (AMD EPYC).", "DD-RSH-CAM relaxation of the host's own cell in our DFT code (8 atoms): 11 s on 8 vCPUs (AMD EPYC).", "DD-RSH-CAM band edges of the host in our DFT code (8 atoms): 12 s on 8 vCPUs (AMD EPYC).", "HSE06 single point of a reference in our DFT code, 2 runs (2 atoms): 15 to 16 s each on 8 vCPUs (AMD EPYC).", "r²SCAN single point, with a search for lower states, in our DFT code, 4 runs (48 atoms): 28 to 31 s each on 8 vCPUs (AMD EPYC).", "r²SCAN single point of a reference in our DFT code, 2 runs (2 atoms): 4 to 16 s each on 8 vCPUs (AMD EPYC, Intel Xeon)."]}